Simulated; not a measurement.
{"layers_of": "NO", "formula": "NO", "series": "Only the coverage changes.", "face": "Ni(111)", "about": "Part of a network of reactions for the thermal atomic layer deposition of Ni on itself. The slab was cut from the crystal at rev-vdW-DF2's lattice (a = 3.497 Å), and is 6.1 Å thick, with its lowest 50% of atoms held. It's a magnet in rev-vdW-DF2, with up to 0.7 μB on an atom, and the learned potentials that proposed its structures take no spin. In rev-vdW-DF2's tests of this slab with Cl, CO and an adatom, a finer k-mesh than the energies' moved an energy of adsorption by up to 0.01 eV (0.8%), a wider cell (where the site was the same) by 0.007 eV (0.4%), and more held layers by 0.01 eV (0.6%), where the percentages are of those energies' mean size. r²SCAN+rVV10 makes the clean slab a stronger magnet than rev-vdW-DF2 does (0.81 μB an atom against 0.65), and can stand apart on it: counted from CH₄ and H₂, it puts a C atom 0.48 eV higher, against at most 0.13 on the pure metals without spin.", "method": "Plane-wave PAW DFT in our DFT code. rev-vdW-DF2 made the structures and vibrations, from starts that learned potentials proposed, and r²SCAN+rVV10, optB88-vdW and RPBE are single points on those structures. optB88-vdW is close kin to rev-vdW-DF2, so their agreement shows little. RPBE has no dispersion, so it binds large fragments too weakly, to the slab and to each other. A star marks what is adsorbed. Energies are electronic, with no zero-point energy unless they say so. PET-MAD ran with D3 dispersion. The slab is Ni64, with its lowest 32 atoms held, in a cell of 0.85 nm² by 22.5 Å, with a dipole correction. Its k-mesh is 2×2 shifted for structures and 3×3 shifted for energies, which are extrapolated from a Gaussian smearing of 0.2 eV. Each energy had a search for lower electronic states. rev-vdW-DF2's also tested for a magnet, and the other methods have spin only where it found one. Each layer is the lowest that was found with every copy whole and touching the slab, and with no atom of the slab over about 1.8 Å from its site. It has to repeat with the cell, so an order that doesn't fit is missed. Copies may not come within bonding distance, of about 1.25 single bonds, except by metal, Si or B atoms, or as bare P. Nothing here tests a layer against breaking up, or against a compound of the film.", "known_errors": ["Against 9 binding energies of H, O and small molecules on Ru, Rh and Ir, derived from measurements, the mean absolute error was 0.33 eV (29% of the mean size) in rev-vdW-DF2, 0.49 (43%) in r²SCAN+rVV10, 0.33 (29%) in optB88-vdW and 0.29 (25%) in RPBE. In rev-vdW-DF2, all of them were too strong. RPBE's error is mostly that of NH₃ and two alkanes, which it binds too weakly or not at all. In rev-vdW-DF2, 7 differences between them of over 0.2 eV (0.61 on average) were 25% off, and 100% had the right sign. So rev-vdW-DF2 missed our pass mark (0.2 eV and 25%, with differences under 50% off and 85% right in sign). Trends between faces are barely tested. No measured case had a halogen, a precursor or a large ligand, or was on Mo or a compound.", "Against the 7 densest layers seen in vacuum on Ru and Rh, the mean absolute error was 0.10 of a layer (17% of the mean size) in rev-vdW-DF2, 0.14 (23%) in r²SCAN+rVV10, 0.10 (17%) in optB88-vdW and 0.08 (14%) in RPBE. Ours end where one more molecule binds by under 30 kT, partly at assumed temperatures, and Cl's and Br's were 56% and 31% too dense in rev-vdW-DF2, though slow sticking may limit the measured ones. Against 2 measured falls of binding with coverage on Ru, the mean absolute error was 0.18 eV (41% of the mean size) in rev-vdW-DF2, 0.15 (34%) in r²SCAN+rVV10, 0.18 (40%) in optB88-vdW and 0.07 (16%) in RPBE. So rev-vdW-DF2 met our pass mark (20% in the layers, and 0.2 eV and 50% in the falls). No measured case was of a large ligand, or on Mo or a compound.", "For 42 random fragments and faces, a search twice as long from another seed differed by 0.010 eV a copy on average over 216 counts (4% of their mean change with coverage), and 0.24 at worst, where no atom of the slab had moved by over 0.8 Å. Where one had, it was 0.037 eV a copy on average over 69 counts (11% of their mean change with coverage), and 0.23 at worst.", "In 54 random cases with no spin in the narrower cells, VASP's r²SCAN+rVV10 gave the changes in a copy's mean energy with coverage within 0.011 eV of this program's on average (2.4% of their mean size), and 0.05 eV at worst."], "search": "At each count the learned potential PET-MAD began 64 to 96 relaxations, of ordered and random arrangements and of changes to the lowest. Another learned potential also ranked the lowest, with short anneals. DFT relaxed up to 4 of each count, and a lower one may exist.", "reaction": "NO(g) → NO*", "how_to_read": "A further copy's energy is the mean for those added since the row before. Structures have z from the clean slab's highest atom. Only the last listed copy vibrates, with everything else still, and it needn't be a typical one.", "clean_face_in_rev-vdW-DF2": {"sides_Å": [[9.89, 0.0], [-4.95, 8.57]], "repeats_of_its_smallest_cell": 16, "work_function_eV": 5.33, "highest_atoms_Å": "Ni 1.24 0.71 -2.00; Ni 0.00 2.85 -2.00; Ni -1.23 5.00 -2.00; Ni -2.47 7.14 -2.00; Ni 3.71 0.71 -2.00; Ni 2.48 2.85 -2.00; Ni 1.24 4.99 -2.00; Ni 0.00 7.14 -2.00; Ni 6.18 0.71 -2.00; Ni 4.95 2.85 -2.00; Ni 3.71 4.99 -2.00; Ni 2.48 7.14 -2.00; Ni 8.66 0.71 -2.00; Ni 7.42 2.85 -2.00; Ni 6.18 4.99 -2.00; Ni 4.95 7.14 -2.00; Ni 0.00 0.00 0.00; Ni -1.23 2.14 0.00; Ni -2.47 4.28 0.00; Ni -3.71 6.42 0.00; Ni 2.47 0.00 0.00; Ni 1.24 2.14 0.00; Ni 0.00 4.28 0.00; Ni -1.23 6.42 0.00; Ni 4.95 0.00 0.00; Ni 3.71 2.14 0.00; Ni 2.47 4.28 0.00; Ni 1.24 6.42 0.00; Ni 7.42 0.00 0.00; Ni 6.18 2.14 0.00; Ni 4.95 4.28 0.00; Ni 3.71 6.42 0.00"}, "layers": [{"copies": 1, "per_nm²": 1.2, "each_further_copy_eV": {"rev-vdW-DF2": -2.66, "r²SCAN+rVV10": -2.56, "optB88-vdW": -2.6, "RPBE": -1.96, "range": "0.70 eV, 29% of their mean size (0.10 eV without RPBE)", "signs": "agree"}, "in_rev-vdW-DF2": {"copies_by_their_bonds": {"N to 3 Ni": 1}, "bonds_to_the_slab_Å": {"N–Ni": "1.86"}, "mean_bader_charge_e": -0.53, "work_function_eV": 5.55, "moment_of_the_cell_μB": {"clean": 41.45, "with_it": 39.82}, "largest_move_of_a_slab_atom_Å": 0.1, "the_last_copy's_wavenumbers_cm-1": "154 154 357 394 396 1483", "structure_Å": "N 4.95 5.71 1.28; O 4.94 5.70 2.49"}}, {"copies": 4, "per_nm²": 4.7, "each_further_copy_eV": {"rev-vdW-DF2": -2.65, "r²SCAN+rVV10": -2.59, "optB88-vdW": -2.58, "RPBE": -1.91, "range": "0.74 eV, 30% of their mean size (0.07 eV without RPBE)", "signs": "agree"}, "mean_of_all_copies_eV": {"rev-vdW-DF2": -2.65, "r²SCAN+rVV10": -2.58, "optB88-vdW": -2.59, "RPBE": -1.93}, "in_rev-vdW-DF2": {"copies_by_their_bonds": {"N to 3 Ni": 4}, "bonds_to_the_slab_Å": {"N–Ni": "1.86"}, "to_the_nearest_other_copy_Å": "3.70", "mean_bader_charge_e": -0.5, "work_function_eV": 6.05, "moment_of_the_cell_μB": {"clean": 41.45, "with_it": 34.85}, "largest_move_of_a_slab_atom_Å": 0.1, "the_last_copy's_wavenumbers_cm-1": "153 157 356 395 403 1494", "structure_Å": "N -1.22 7.84 1.27; O -1.26 7.86 2.48; N 6.20 3.56 1.27; O 6.16 3.58 2.48; N 2.49 2.84 1.26; O 2.54 2.82 2.46; N 4.97 7.13 1.26; O 5.01 7.10 2.46"}}, {"copies": 6, "per_nm²": 7.1, "each_further_copy_eV": {"rev-vdW-DF2": -2.57, "r²SCAN+rVV10": -2.58, "optB88-vdW": -2.5, "RPBE": -1.78, "range": "0.80 eV, 34% of their mean size (0.08 eV without RPBE)", "signs": "agree"}, "mean_of_all_copies_eV": {"rev-vdW-DF2": -2.62, "r²SCAN+rVV10": -2.58, "optB88-vdW": -2.56, "RPBE": -1.88}, "in_rev-vdW-DF2": {"copies_by_their_bonds": {"N to 3 Ni": 6}, "bonds_to_the_slab_Å": {"N–Ni": "1.85 to 1.90"}, "to_the_nearest_other_copy_Å": "3.04 to 3.05", "mean_bader_charge_e": -0.48, "work_function_eV": 6.24, "moment_of_the_cell_μB": {"clean": 41.45, "with_it": 31.93}, "largest_move_of_a_slab_atom_Å": 0.16, "the_last_copy's_wavenumbers_cm-1": "153 164 352 413 431 1510", "structure_Å": "N 2.56 5.66 1.30; O 2.63 5.62 2.50; N 2.41 1.37 1.30; O 2.35 1.34 2.50; N -0.08 7.18 1.29; O -0.15 7.23 2.50; N -1.23 3.65 1.30; O -1.23 3.72 2.50; N 5.04 2.90 1.29; O 5.11 2.94 2.49; N 8.67 0.61 1.29; O 8.66 0.53 2.50"}}, {"copies": 8, "per_nm²": 9.4, "each_further_copy_eV": {"rev-vdW-DF2": -2.49, "r²SCAN+rVV10": -2.5, "optB88-vdW": -2.43, "RPBE": -1.67, "range": "0.83 eV, 37% of their mean size (0.07 eV without RPBE)", "signs": "agree"}, "mean_of_all_copies_eV": {"rev-vdW-DF2": -2.59, "r²SCAN+rVV10": -2.56, "optB88-vdW": -2.53, "RPBE": -1.82}, "in_rev-vdW-DF2": {"copies_by_their_bonds": {"N to 3 Ni": 8}, "bonds_to_the_slab_Å": {"N–Ni": "1.83 to 1.90"}, "to_the_nearest_other_copy_Å": "3.00", "mean_bader_charge_e": -0.47, "work_function_eV": 6.4, "moment_of_the_cell_μB": {"clean": 41.45, "with_it": 30.52}, "largest_move_of_a_slab_atom_Å": 0.17, "the_last_copy's_wavenumbers_cm-1": "166 166 353 435 464 1518", "structure_Å": "N -1.33 7.91 1.33; O -1.43 7.96 2.53; N 6.08 3.63 1.33; O 5.99 3.68 2.53; N -1.10 4.92 1.33; O -0.98 4.85 2.52; N 6.32 0.63 1.33; O 6.44 0.57 2.52; N 2.61 2.78 1.33; O 2.73 2.71 2.52; N 2.38 5.77 1.33; O 2.28 5.82 2.53; N -0.10 1.48 1.33; O -0.20 1.54 2.53; N 5.08 7.06 1.33; O 5.20 6.99 2.52"}}, {"copies": 9, "per_nm²": 10.6, "each_further_copy_eV": {"rev-vdW-DF2": -1.36, "r²SCAN+rVV10": -1.46, "optB88-vdW": -1.28, "RPBE": -0.24, "range": "1.22 eV, 112% of their mean size (0.18 eV without RPBE)", "signs": "agree"}, "mean_of_all_copies_eV": {"rev-vdW-DF2": -2.45, "r²SCAN+rVV10": -2.44, "optB88-vdW": -2.39, "RPBE": -1.65}, "in_rev-vdW-DF2": {"copies_by_their_bonds": {"N to 3 Ni": 9}, "bonds_to_the_slab_Å": {"N–Ni": "1.81 to 2.03"}, "to_the_nearest_other_copy_Å": "2.64 to 2.92", "mean_bader_charge_e": -0.45, "work_function_eV": 6.4, "moment_of_the_cell_μB": {"clean": 41.45, "with_it": 30.17}, "largest_move_of_a_slab_atom_Å": 0.28, "the_last_copy's_wavenumbers_cm-1": "163 216 368 421 534 1538", "structure_Å": "N 4.92 3.08 1.32; O 4.93 3.18 2.52; N 2.63 1.21 1.35; O 2.64 1.10 2.55; N 1.06 3.67 1.35; O 0.95 3.75 2.54; N 2.56 5.85 1.36; O 2.56 5.88 2.56; N -0.32 1.35 1.33; O -0.43 1.36 2.52; N 6.46 0.74 1.31; O 6.56 0.68 2.51; N -2.47 5.52 1.31; O -2.48 5.44 2.51; N 5.05 7.13 1.35; O 5.06 7.14 2.55; N -0.05 7.06 1.36; O -0.06 7.06 2.56"}}, {"copies": 10, "per_nm²": 11.8, "each_further_copy_eV": {"rev-vdW-DF2": -1.75, "r²SCAN+rVV10": -1.84, "optB88-vdW": -1.65, "RPBE": -0.67, "range": "1.17 eV, 79% of their mean size (0.19 eV without RPBE)", "signs": "agree"}, "mean_of_all_copies_eV": {"rev-vdW-DF2": -2.38, "r²SCAN+rVV10": -2.38, "optB88-vdW": -2.31, "RPBE": -1.55}, "in_rev-vdW-DF2": {"copies_by_their_bonds": {"N to 3 Ni": 10}, "bonds_to_the_slab_Å": {"N–Ni": "1.81 to 1.99"}, "to_the_nearest_other_copy_Å": "2.63 to 2.83", "mean_bader_charge_e": -0.45, "work_function_eV": 6.45, "moment_of_the_cell_μB": {"clean": 41.45, "with_it": 30.05}, "largest_move_of_a_slab_atom_Å": 0.28, "the_last_copy's_wavenumbers_cm-1": "182 239 367 453 553 1552", "structure_Å": "N 4.79 3.11 1.35; O 4.77 3.23 2.54; N 2.66 1.17 1.35; O 2.67 1.05 2.54; N 1.06 3.66 1.33; O 0.94 3.75 2.53; N 2.54 5.83 1.35; O 2.55 5.86 2.54; N -0.16 1.27 1.36; O -0.20 1.24 2.55; N 6.38 0.61 1.33; O 6.51 0.53 2.53; N -2.49 5.73 1.32; O -2.49 5.74 2.52; N 4.99 7.10 1.33; O 4.99 7.10 2.52; N -0.05 7.01 1.35; O -0.05 6.98 2.54; N 7.61 3.00 1.36; O 7.65 3.03 2.56"}}, {"copies": 11, "per_nm²": 13.0, "each_further_copy_eV": {"rev-vdW-DF2": -0.94, "r²SCAN+rVV10": -0.97, "optB88-vdW": -0.82, "RPBE": 0.32, "range": "1.29 eV, 169% of their mean size (0.15 eV without RPBE)", "signs": "differ, but only by RPBE's"}, "mean_of_all_copies_eV": {"rev-vdW-DF2": -2.25, "r²SCAN+rVV10": -2.25, "optB88-vdW": -2.18, "RPBE": -1.38}, "in_rev-vdW-DF2": {"copies_by_their_bonds": {"N to 3 Ni": 11}, "bonds_to_the_slab_Å": {"N–Ni": "1.81 to 1.99"}, "to_the_nearest_other_copy_Å": "2.54 to 2.66", "mean_bader_charge_e": -0.44, "work_function_eV": 6.46, "moment_of_the_cell_μB": {"clean": 41.45, "with_it": 29.98}, "largest_move_of_a_slab_atom_Å": 0.27, "the_last_copy's_wavenumbers_cm-1": "214 268 372 486 564 1551", "structure_Å": "N 4.81 2.98 1.34; O 4.79 2.98 2.54; N 0.21 3.05 1.28; O 0.25 3.20 2.47; N 4.91 5.62 1.39; O 4.92 5.58 2.59; N 3.62 8.02 1.39; O 3.60 8.05 2.59; N -0.07 7.02 1.33; O -0.07 6.98 2.53; N 2.56 1.55 1.33; O 2.55 1.60 2.53; N -3.64 7.91 1.38; O -3.62 7.92 2.58; N 2.26 5.45 1.30; O 2.22 5.31 2.49; N 7.51 2.88 1.35; O 7.53 2.89 2.55; N -2.31 5.57 1.34; O -2.27 5.55 2.54; N 6.14 0.66 1.37; O 6.12 0.66 2.56"}}, {"copies": 12, "per_nm²": 14.2, "each_further_copy_eV": {"rev-vdW-DF2": -1.15, "r²SCAN+rVV10": -1.2, "optB88-vdW": -1.29, "RPBE": -0.49, "range": "0.80 eV, 77% of their mean size (0.14 eV without RPBE)", "signs": "agree"}, "mean_of_all_copies_eV": {"rev-vdW-DF2": -2.16, "r²SCAN+rVV10": -2.16, "optB88-vdW": -2.1, "RPBE": -1.31}, "in_rev-vdW-DF2": {"copies_by_their_bonds": {"N to 3 Ni": 8, "N to 1 Ni": 4}, "bonds_to_the_slab_Å": {"N–Ni": "1.71 to 1.88"}, "to_the_nearest_other_copy_Å": "2.57 to 2.82", "mean_bader_charge_e": -0.37, "work_function_eV": 5.87, "moment_of_the_cell_μB": {"clean": 41.45, "with_it": 29.95}, "largest_move_of_a_slab_atom_Å": 0.21, "the_last_copy_is_bonded": "N to 3 Ni", "the_last_copy's_wavenumbers_cm-1": "224 249 378 506 516 1486", "structure_Å": "N 3.73 7.84 1.24; O 3.73 7.83 2.45; N 3.67 2.13 1.92; O 4.12 2.12 2.98; N 6.14 6.42 1.92; O 6.59 6.47 2.98; N 8.72 2.12 1.92; O 8.28 2.17 2.98; N -1.21 4.98 1.30; O -1.21 4.96 2.51; N 6.20 0.69 1.28; O 6.21 0.64 2.48; N 1.27 6.45 1.92; O 1.18 6.01 2.97; N 6.19 3.57 1.29; O 6.19 3.59 2.50; N 3.72 5.00 1.27; O 3.74 5.00 2.48; N 1.25 0.71 1.26; O 1.24 0.73 2.46; N 1.26 3.53 1.25; O 1.26 3.49 2.45; N -1.21 7.85 1.28; O -1.18 7.86 2.49"}}, {"copies": 13, "per_nm²": 15.3, "each_further_copy_eV": {"rev-vdW-DF2": -0.9, "r²SCAN+rVV10": -1.07, "optB88-vdW": -0.6, "RPBE": 0.9, "range": "1.97 eV, 227% of their mean size (0.47 eV without RPBE)", "signs": "differ, but only by RPBE's"}, "mean_of_all_copies_eV": {"rev-vdW-DF2": -2.06, "r²SCAN+rVV10": -2.08, "optB88-vdW": -1.99, "RPBE": -1.14}, "in_rev-vdW-DF2": {"copies_by_their_bonds": {"N to 3 Ni": 12, "N to 1 Ni": 1}, "bonds_to_the_slab_Å": {"N–Ni": "1.72 to 1.93"}, "to_the_nearest_other_copy_Å": "2.47 to 2.60", "mean_bader_charge_e": -0.41, "work_function_eV": 6.38, "moment_of_the_cell_μB": {"clean": 41.45, "with_it": 30.18}, "largest_move_of_a_slab_atom_Å": 0.2, "the_last_copy_is_bonded": "N to 3 Ni", "the_last_copy's_wavenumbers_cm-1": "237 298 381 540 548 1533", "structure_Å": "N 2.34 5.63 1.30; O 2.32 5.62 2.50; N 4.94 5.60 1.36; O 4.94 5.58 2.55; N 3.61 7.91 1.36; O 3.59 7.92 2.56; N 4.94 2.97 1.37; O 4.94 2.99 2.56; N 2.34 2.93 1.30; O 2.31 2.95 2.49; N -3.61 7.91 1.36; O -3.60 7.93 2.55; N 0.01 6.98 1.32; O 0.01 6.99 2.52; N 7.56 2.93 1.32; O 7.55 2.93 2.52; N 6.28 0.66 1.37; O 6.30 0.65 2.56; N 0.05 4.25 1.91; O -0.26 4.45 2.99; N 3.61 0.66 1.37; O 3.59 0.65 2.56; N 0.01 1.58 1.30; O 0.01 1.61 2.50; N -2.35 5.64 1.32; O -2.36 5.64 2.52"}}, {"copies": 14, "per_nm²": 16.5, "each_further_copy_eV": {"rev-vdW-DF2": 1.41, "r²SCAN+rVV10": 1.21, "optB88-vdW": 1.69, "RPBE": 3.2, "range": "1.99 eV, 106% of their mean size (0.48 eV without RPBE)", "signs": "agree"}, "mean_of_all_copies_eV": {"rev-vdW-DF2": -1.82, "r²SCAN+rVV10": -1.85, "optB88-vdW": -1.73, "RPBE": -0.83}, "in_rev-vdW-DF2": {"copies_by_their_bonds": {"N to 3 Ni": 14}, "bonds_to_the_slab_Å": {"N–Ni": "1.82 to 1.92"}, "to_the_nearest_other_copy_Å": "2.38 to 2.62", "mean_bader_charge_e": -0.41, "work_function_eV": 6.57, "moment_of_the_cell_μB": {"clean": 41.45, "with_it": 30.35}, "largest_move_of_a_slab_atom_Å": 0.16, "the_last_copy's_wavenumbers_cm-1": "270 352 381 546 640 1564", "structure_Å": "N 1.20 3.64 1.34; O 1.21 3.65 2.53; N 4.95 5.73 1.35; O 4.95 5.72 2.54; N 6.20 3.56 1.35; O 6.20 3.56 2.54; N 2.52 1.35 1.34; O 2.53 1.35 2.53; N 3.63 7.85 1.34; O 3.62 7.84 2.53; N -2.29 5.81 1.32; O -2.26 5.82 2.52; N 7.39 1.35 1.34; O 7.37 1.35 2.53; N 4.95 1.22 1.32; O 4.95 1.19 2.52; N 2.30 5.81 1.32; O 2.28 5.82 2.52; N 0.01 1.42 1.38; O 0.01 1.42 2.57; N 0.01 7.13 1.27; O 0.01 7.13 2.47; N 3.70 3.56 1.35; O 3.70 3.56 2.54; N -1.18 3.64 1.34; O -1.19 3.65 2.53; N -3.62 7.85 1.34; O -3.61 7.84 2.53"}}], "denser_layers": "The search stopped once further copies bound over 3.5 eV more weakly than a lone one on PET-MAD. Beyond 13 in the cell further copies are unbound against NO(g) in every method, so those rows are forced packings. A real layer may saturate well before that.", "unevenness": "In rev-vdW-DF2 these counts lie above patches of a thinner and a denser layer: 9 (0.19 eV a cell). Either the copies gather into islands, or the cell or the search missed a lower arrangement.", "whether_the_methods_agree_on_further_copies": {"margin_eV": 0.05, "on_each_member's_sign": {"agree": 8, "disagree": 2}, "on_each_pair's_order": {"agree": 40, "disagree": 2, "too_close_to_tell": 3}}, "doubts": ["Some of these results are doubtful; see the notes after them."], "notes_on_the_results": {"doubts": ["The layer of 14 changes the cell's moment by -11.1 μB in rev-vdW-DF2, but by -13.4 in r²SCAN+rVV10, so their magnetic states may differ."]}, "run_times": ["a search for a fragment's layers with the learned potential PET-MAD (92 atoms): 1,658 s on 16 vCPUs (AMD EPYC).", "anneals by molecular dynamics, and relaxations with a learned potential, and not DFT, 10 runs (66 to 92 atoms): 98 to 161 s each on one shared H100.", "relaxations with a learned potential, and not DFT, 10 runs (66 to 92 atoms): 1 to 4 s each on one shared H100.", "rev-vdW-DF2 relaxation of a slab in our DFT code, 38 runs (64 to 92 atoms): 78 to 418 s each on 16 vCPUs (AMD EPYC, Intel Xeon).", "rev-vdW-DF2 single point on a slab in our DFT code, with a search for lower electronic states, 12 runs (64 to 92 atoms): 133 to 502 s each on 16 vCPUs (AMD EPYC, Intel Xeon).", "r²SCAN+rVV10 single point on a slab in our DFT code, with a search for lower electronic states, 11 runs (64 to 92 atoms): 397 to 1,232 s each on 16 vCPUs (AMD EPYC, Intel Xeon).", "optB88-vdW single point on a slab in our DFT code, with a search for lower electronic states, 11 runs (64 to 92 atoms): 158 to 491 s each on 16 vCPUs (AMD EPYC, Intel Xeon).", "RPBE single point on a slab in our DFT code, with a search for lower electronic states, 11 runs (64 to 92 atoms): 116 to 393 s each on 16 vCPUs (AMD EPYC, Intel Xeon).", "rev-vdW-DF2 force constants of an adsorbate by finite differences in our DFT code, 10 runs (66 to 92 atoms): 219 to 790 s each on 16 vCPUs (AMD EPYC, Intel Xeon)."]}